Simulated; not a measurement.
{"formula": "HgZn2PuO6", "space_group": "P1", "property": "effective masses", "method": {"name": "r²SCAN without spin–orbit coupling or phonons, as the bare bands' conductivity masses, averaged over each edge's carriers at 300 K", "program": "The DFT code and BoltzTraP2 26.3.1"}, "notes": ["A carrier's mass is the harmonic mean over directions.", "The distance to the next band is the least at one k-point, among the states within 0.1 eV of the edge.", "A density-of-states mass is that of one band with both spins which would hold as many carriers.", "The moments are held in their order, which a real crystal may have lost at 300 K. Another order, even of nearly the same energy, can halve or double a heavy mass.", "In reality an actinide's 5f bands are much changed by spin–orbit coupling and by correlation, which are left out, so the figures for any edge that is made of them are only a rough guide.", "Coordinates of k are in the reciprocal axes of the conventional cell.", "The remaining notes are on the crystal's structure and ground state.", "A partly filled 5f shell has several states in r²SCAN, and a calculation can end in one that is up to 0.1 eV per atom above the lowest, with another gap and another ranking of the magnetic orders.", "r²SCAN puts the filled 5f levels of plutonium too high and the empty ones too low, so the real gap may be much wider than r²SCAN's, as it was by 1.5 to 2 eV in our tests of three dioxides.", "r²SCAN can choose the wrong magnetic order, or give one to a crystal that really has none."], "caution": "Some of these results are doubtful; see the notes after them.", "values": {"electron_mass_mₑ": 7.4, "electron_masses_by_direction_mₑ": {"at 18° from [011]": 4.4, "at 8° from [1−11]": 8.7, "at 19° from [11−1]": 17}, "electron_density_of_states_mass_mₑ": 4.4, "effective_density_of_conduction_states_at_300_K_per_cm3": 2.3e+20, "conduction_bottom_at": "Γ", "distance_to_the_next_conduction_band_of_its_spin_eV": 0.05, "distance_to_the_conduction_bottom_of_the_other_spin_eV": 0.66, "hole_mass_mₑ": 5.4, "hole_masses_by_direction_mₑ": {"at 11° from [01−1]": 2.9, "at 20° from [1−1−1]": 8.5, "at 14° from a": 11}, "hole_density_of_states_mass_mₑ": 5.1, "effective_density_of_valence_states_at_300_K_per_cm3": 2.9e+20, "valence_top_at": "near k = (0.62, 0.3, 0.35)", "distance_to_the_next_valence_band_of_its_spin_eV": 0.29, "distance_to_the_valence_top_of_the_other_spin_eV": 0.39}, "structure": {"cell": {"a": 5.421, "b": 5.426, "c": 5.712, "alpha": 75.94, "beta": 62.79, "gamma": 69.8}, "sites": [["Hg", "1a", 0, 0, 0], ["Zn", "1a", 0.327, 0.191, 0.1793], ["Zn", "1a", 0.7447, 0.6203, 0.8629], ["Pu", "1a", 0.5138, 0.5295, 0.4977], ["O", "1a", 0.0813, 0.7356, 0.7645], ["O", "1a", 0.3297, 0.2987, 0.4884], ["O", "1a", 0.4489, 0.8052, 0.1688], ["O", "1a", 0.5857, 0.3432, 0.8565], ["O", "1a", 0.692, 0.759, 0.5088], ["O", "1a", 0.9318, 0.2945, 0.2052]], "relaxed_in": "r²SCAN", "starting_structure": "a calculated one from the Alexandria database"}, "ground_state": {"method": "r²SCAN", "program": "dft", "energy_above_hull_meV_per_atom": 91, "magnetic_order": "ferromagnetic"}, "notes_on_the_results": {"notes": ["HSE06 puts the valence top at zone-boundary point k = (0.5, 0, 0), so the holes' masses may differ from these.", "The gap of these bands, 1.04 eV, is well under HSE06's, 2.45, so their edges may be other states than the real ones, or have other shapes.", "The remaining notes are on the crystal's structure and ground state.", "The ground state's moments on plutonium are the spins alone, without the orbital moments that spin–orbit coupling brings. The real moments on plutonium, and their order, may be quite different, or they may vanish."], "on_the_method": {"known_error": "We have no test on magnets or on bands as narrow as its electrons' and holes', whose masses depend strongly on the functional, and whose real carriers often hop as small polarons."}}, "run_times": {"this_property": ["r²SCAN single point with band energies, 5 runs (10 atoms, 384 k-points, spin-polarised): from 64 s (bands at 294 k-points) to 3.3 min (bands at 320 k-points) on 16 vCPUs, summing to 11 min.", "BoltzTraP2, band interpolation and Boltzmann transport (10 atoms, 6 bands, 444 irreducible k-points): 5 s on 4 vCPUs (Intel Xeon).", "Together these used 3.0 vCPU-hours."]}}